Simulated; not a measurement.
{"formula": "BaHgO2", "space_group": "R-3m", "property": "electronic permittivity and Born charges", "method": {"name": "HSE06 perturbation theory, with the ions held, on the structure from r²SCAN", "program": "dft", "known_error": "In our tests of HSE06 on 19 crystals without moments, the electronic permittivity was typically 2% from the measured one, and at worst 35% too low."}, "notes": ["The indices and the reflectance, at normal incidence, hold well below the gap and above the vibrations, and the polarisability is by Clausius and Mossotti's relation. A single permittivity is a mean over directions, and the single index and the reflectance follow from the mean electronic permittivity. The principal indices are listed lowest first, and the birefringence is their spread.", "Tensors have x along a and y in the plane of a and b, and a Born tensor is that of the atom at its site's listed position, with a row for each direction of the field.", "The structure's stability wasn't tested in HSE06.", "The values leave out spin–orbit coupling.", "The remaining notes are on the crystal's structure and ground state.", "The gap in r²SCAN is typically 20 to 30% too narrow, by our tests."], "caution": "The crystal's structure or ground state is in some doubt; see the notes after the results.", "structure": {"cell": {"a": 4.125, "c": 19.403}, "sites": [["Ba", "3a", 0, 0, 0], ["Hg", "3b", 0, 0, 0.5], ["O", "6c", 0, 0, 0.3988]], "relaxed_in": "r²SCAN", "starting_structure": "a calculated one from the Materials Project"}, "values": {"electronic_permittivity": 3.22, "refractive_index": 1.8, "principal_refractive_indices": [1.705, 1.705, 1.965], "birefringence": 0.26, "reflectance_below_the_gap": 0.081, "electronic_polarisability_Å3_per_formula_unit": 9.69, "electronic_permittivity_tensor": [[2.91, 0, 0], [0, 2.91, 0], [0, 0, 3.86]], "born_charges_e": [{"site": "Ba", "mean": 2.73, "tensor": [[2.74, 0, 0], [0, 2.74, 0], [0, 0, 2.72]]}, {"site": "Hg", "mean": 1.1, "tensor": [[0.2, 0, 0], [0, 0.2, 0], [0, 0, 2.89]]}, {"site": "O", "mean": -1.92, "tensor": [[-1.47, 0, 0], [0, -1.47, 0], [0, 0, -2.81]]}]}, "ground_state": {"method": "r²SCAN", "program": "dft", "energy_above_hull_meV_per_atom": 0, "magnetic_order": "none"}, "notes_on_the_results": {"notes": ["The remaining notes are on the crystal's structure and ground state.", "Only estimates put some other structures of this formula higher, so one may still be lower. They rest partly on a stored DFT result in the DFT code's r²SCAN+rVV10, shifted by a fit to the scale of the DFT code's r²SCAN, and partly on structures that a learned potential relaxed, and DFT didn't."]}, "run_times": {"this_property": ["HSE06 single point (4 atoms, 36 k-points): 6 s on 16 vCPUs (AMD EPYC).", "HSE06 DFPT permittivity and Born charges with their ground state (4 atoms, 36 k-points, further k-points of its own for the field's response): 17 s on 16 vCPUs (AMD EPYC).", "Together these used 6.1 vCPU-minutes."]}}